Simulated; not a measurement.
{"formula": "Y2Au", "space_group": "Pnma", "property": "optical response and colour of a metal", "method": {"name": "r²SCAN", "program": "dft", "known_error": "In our tests on 21 metals, its reflectance near 633 nm missed the measured one by 4 percentage points in the median, but by 19 to 28 in copper, TiN and AuAl₂, and in an earlier test by 38 in VN."}, "notes": ["The spectrum is that of independent particles, without local fields or spin–orbit coupling. The free electrons' damping isn't calculated, but taken as 0.1 eV. The transitions between bands are smeared by 0.1 eV, and their lifetimes, which would smooth peaks and dips, are left out.", "A reflectance is a flat surface's at normal incidence, and the colour is that of its mirror reflection in daylight. They and ε are means over polarisations. The film is free-standing and has that mean ε, and the sunlight is AM1.5G. The sphere is far smaller than the wavelength, and a value for a range is a mean over photon energy.", "r²SCAN puts the filled d bands of Au too high, so any transitions from them begin too low, in a true metal by some tenths of an eV.", "The lowest plasmon is taken as the first energy at which ε₁ rises through zero with an ε₂ under 2, or under 5 if that zero is sharp. The strongest peak of energy loss can lie far higher. Over 8 eV ε₁ often grazes zero, so the plasmon can be many eV wide, and another zero could have counted. Its energy hasn't been tested against measurement."], "values": {"unscreened_plasma_energy_of_free_electrons_eV": 2.36, "least_unscreened_plasma_energy_over_polarisations_eV": 2.13, "polarisation_of_plasmon_and_onset": "along b", "lowest_plasmon_eV": 12.73, "interband_onset_eV": null, "reflectance_percent": {"450 nm": 42, "550 nm": 51, "633 nm": 53, "650 nm": 53}, "permittivity_at_633_nm": {"ε1": -1.2, "ε2": 18}, "interband_ε2": {"0.5 eV": 41, "0.75 eV": 24, "1 eV": 25, "1.25 eV": 23, "1.5 eV": 21, "2 eV": 17, "3 eV": 9.1, "5 eV": 5.7}, "plasmonic_quality_−ε1/ε2_at_633_nm": 0.07, "colour_CIELAB": {"L*": 77, "a*": -2, "b*": 9, "C*": 9}, "sunlight_absorbed_by_an_opaque_piece_percent": 49, "daylight_through_a_10_nm_film_percent": 30, "width_of_hyperbolic_range_eV": 0.0, "absorption_of_a_small_sphere_in_water_um2_per_um3": {"400 to 700 nm": 21, "700 to 1350 nm": 5.8}, "mean_interband_ε2_from_800_to_2500_nm": 25}, "structure": {"cell": {"a": 7.144, "b": 4.977, "c": 8.919}, "sites": [["Y", "4c", 0.0122, 0.25, 0.1735], ["Y", "4c", 0.146, 0.25, 0.5837], ["Au", "4c", 0.2429, 0.25, 0.9034]], "relaxed_in": "r²SCAN", "starting_structure": "a measured one from the Crystallography Open Database"}, "ground_state": {"method": "r²SCAN", "program": "dft", "energy_above_hull_meV_per_atom": 0, "magnetic_order": "none"}, "notes_on_the_results": {"notes": ["The free electrons' plasma energy is 2.36 eV (2.5 along a, 2.5 along b and 2.1 along c). The plasmon is given for light polarised along b, where the crystal conducts best. That polarisation's ε₁ first rises through zero at 0.91 eV, but with an ε₂ of 16 that is too damped to count as a plasmon. The lowest zero that is sharp, or has little loss, is the plasmon at 12.73 eV.", "Up to 8 eV, the mean ε₂ of the transitions between bands has local peaks of 6.1 at 4.8 eV and 6.4 at 6.6 eV. For light polarised along b, the ε₂ of the transitions between bands is already over 1 at 0.3 eV, the lowest energy that is looked at, so no onset is given. A clear window, in which it stays under 1 just above the plasmon, is looked for only where the plasmon lies under 5 eV.", "At 633 nm, by axis, ε is −0.70 + 19i along a, 2.2 + 15i along b and −5.2 + 19i along c. Depending on the polarisation, it reflects 53% along a, 46% along b and 59% along c, a contrast of 13 points.", "Between 0.5 and 5 eV, a small sphere of it in water absorbs with its most prominent peak at 4.16 eV, where its cross-section for each volume is 66 μm² per μm³ and ε is −1.1 + 4.9i for the polarisation that absorbs most. The sphere's plasmon needs ε₁ near −3.5 and a small ε₂.", "From 2.41 eV to 3.57 eV, ε₁ is negative for one polarisation and positive for another, and that is the widest of several such stretches. But to count as hyperbolic it has to be larger in size than ε₂ in both, and no such range is 0.05 eV wide. Within that stretch it comes nearest at 3.08 eV, where ε is −3.0 + 9.1i along a, 2.8 + 9.7i along b and 1.6 + 7.9i along c."]}, "run_times": {"this_property": ["r²SCAN single point with independent-particle optics (12 atoms, 200 k-points, 127 empty bands): 36 min on 4 vCPUs (AMD EPYC)."]}}